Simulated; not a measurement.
{"formula": "NiScS2", "space_group": "P3m1", "property": "Bader charges", "method": {"name": "r²SCAN, with Bader's analysis of the density", "program": "our DFT code", "known_error": "In our tests on over 100 crystals, our DFT code's and VASP's mean charges of an element differed by 0.01 e in the median, and by about 0.3 e at most, in perchlorates, where our DFT code's match a calculation with all the electrons."}, "notes": ["Sites are numbered by element in the order of the structure's list, and are given only where an element's atoms differ by 0.05 e or more.", "A Bader charge is not an oxidation state: in a salt it's usually smaller, and in an alloy it also counts how the atoms share the space.", "Our own script averages the atoms' charges, and gives any maximum of the density on a bond between two like atoms of a non-metal or metalloid to those atoms.", "Electrons between the atoms, as in an electride, count as an atom's unless the density has a maximum there.", "The remaining notes are on the crystal's structure and ground state.", "Without a U, r²SCAN can turn an insulating sulfide or selenide with moments into a metal, as r²SCAN did GaV₄S₈ in our tests, though most such metals had no gap in HSE06 either.", "r²SCAN can give a metal moments that are too large, or that the real one lacks, and can choose the wrong order."], "values": {"mean_charges_e": {"Ni": 0.47, "Sc": 1.79, "S": -1.13}, "charges_of_unlike_sites_e": {"S1": -1.16, "S2": -1.1}, "mean_basin_volumes_Å3": {"Ni": 12.3, "Sc": 10.1, "S": 23.2}}, "structure": {"cell": {"a": 3.689, "c": 5.828}, "sites": [["Ni", "1a", 0, 0, 0], ["Sc", "1b", "1/3", "2/3", 0.3758], ["S", "1a", 0, 0, 0.612], ["S", "1c", "2/3", "1/3", 0.1003]], "relaxed_in": "r²SCAN", "starting_structure": "a calculated one from the Alexandria database"}, "ground_state": {"method": "r²SCAN", "program": "our DFT code", "energy_above_hull_meV_per_atom": 80, "magnetic_order": "ferromagnetic"}, "run_times": {"this_property": ["Our DFT code, r²SCAN single point with Bader charges (4 atoms, 4,608 k-points, spin-polarised): 43 s on 16 vCPUs (AMD EPYC)."]}}